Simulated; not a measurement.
{"step": "Si–Si + H₂O → Si–OH + H–Si", "site": "a vacancy of O", "place": "1.4 Å into the amorphous SiO₂ from interface 1, Si(001) under SiO₂", "stack": "SiO₂ on Si(001) (model 2)", "series": ["the reactions of one O vacancy (at O191, a vacancy of O) in a stack of SiO₂ on Si(001) (model 2), by the reagent", "the step Si–Si + H₂O → Si–OH + H–Si, at the O vacancy of amorphous SiO₂ in a stack of SiO₂ on Si(001) (model 2), by its depth at interface 1, Si(001) under SiO₂"], "model": "The clean cell has 257 atoms and is 12.2 × 12.2 Å in the plane. It repeats 18 Å of Si and 12 Å of amorphous SiO₂, with no vacuum. In the plane the Si has r²SCAN's lattice constant (a = 5.444 Å). The film is one small, fully bonded network of about 2.2 g/cm³, which stands in for the glass. The channel's atoms with one, two and three bonds to O number 5, 4 and 3 at interface 1, and 3, 4 and 5 at interface 2. The cell is one of 48 networks that were annealed by switching bonds under a model of springs, with six H atoms on chosen sorts of site. The learned potential PET-MAD relaxed the lowest, and r²SCAN chose among eight for a low energy, a clean gap, a small field in the channel and a usual density. The cell was aged until 47 anneals and pushes with PET-MAD proposed nothing that r²SCAN put 0.01 eV lower. r²SCAN then relaxed its atoms and its period. A real interface has many local structures, and this is only one.", "method": "Plane-wave PAW DFT in our DFT code, with waves that fade out about a cutoff of 510 eV and end at 561, the one k-point (¼, ¼, ¼) and 0.01 eV of Gaussian smearing. A model of springs sketched routes for this step, with its possible partners and the sides from which they meet. A learned potential followed those, and proposed 4 routes. The meta-GGA r²SCAN took a single point at each one's top, and relaxed the ends of each, with all atoms free in a fixed lattice. It ran a climbing-image nudged elastic band of five inner images on 2 of them, and the one with about the lowest top is given, with a preference for the named bonds and for low ends. The screened hybrid HSE06 then relaxed that route's ends and band again. The values in the double range-separated hybrid HISS are single points on HSE06's structures. The values in r²SCAN+rVV10 and the GGA RPBE are single points on r²SCAN's structures. The periodic images of each stage's fitted dipole are removed by this study's own model of layered dielectrics. Every functional's start, top and end were solved with a search for lower electronic states. This is one step at one site of one model, and another mechanism can be lower. The energies have no vibrations, tunnelling or temperature.", "known_errors": "Against 10 measured activation energies of H₂'s reaction with dangling bonds and of the H's loss, with zero-point terms, HSE06 was 0.35 eV off on average (16% of their size). That missed our marks, but beat predicting no change between like cases. The others' mean misses were: HISS 0.36 eV (17%), r²SCAN 0.39 eV (18%). At the Si and Ge of a channel, its barriers counted from H₂ in the gas were on average 0.33 eV too low (21%), and its energies to free an H atom 0.48 eV too high (18%). Some of the measured barriers count from H₂ dissolved in the oxide, which could move that first error by 0.1 eV (6%) either way. Those are all in Si, SiGe, SiC or SiO₂, and no other material's, passivant's or step's energy was checked. In 162 cases drawn at random, a wider search from another seed found a top over 0.1 eV lower in r²SCAN for 11, by up to 1.05 eV (65% of its barrier). In 124 cases, VASP's r²SCAN barrier on the same structures differed by 0.01 eV on average (0.9%). A site alone was relaxed once from the clean stack's structure, with no search for lower forms. ", "notes": ["In r²SCAN another route's start, with the reactants placed otherwise, lies 0.15 eV under this one's, so the barrier from there is that much higher."], "conventions": "The reaction energy is the end's less the start's. Each is this route's own local minimum, with the reactants or the products side by side, and their lowest form can lie well under it. Atoms keep their numbers in the clean stack, but for added ones and the site's own H, which follow those, and z runs across the layers. Each near atom is given in one periodic image, so a bond may cross the cell's edge. An IAO charge is an atom's charge in our DFT code's intrinsic atomic orbitals.", "bonds_in_HSE06": {"broken": ["Si131–Si154", "O258–H260"], "formed": ["Si131–H260", "Si154–O258"]}, "barrier_eV": {"HSE06": 1.24, "HISS": 1.31, "r²SCAN": 1.32, "r²SCAN+rVV10": 1.35, "RPBE": 1.29}, "reverse_barrier_eV": {"HSE06": 2.24, "HISS": 2.48, "r²SCAN": 2.3, "r²SCAN+rVV10": 2.26, "RPBE": 2.1}, "reaction_energy_eV": {"HSE06": -1.0, "HISS": -1.17, "r²SCAN": -0.97, "r²SCAN+rVV10": -0.92, "RPBE": -0.81}, "eV over the neutral site alone and H₂O in the gas": {"start": {"HSE06": 0.08, "HISS": -0.01, "r²SCAN": -0.14, "r²SCAN+rVV10": -0.34, "RPBE": 0.62}, "top": {"HSE06": 1.32, "HISS": 1.3, "r²SCAN": 1.18, "r²SCAN+rVV10": 1.01, "RPBE": 1.92}, "end": {"HSE06": -0.92, "HISS": -1.18, "r²SCAN": -1.11, "r²SCAN+rVV10": -1.26, "RPBE": -0.19}}, "agreement_of_the_functionals": {"spread_of_the_barrier": "0.11 eV, or 9% of HSE06's barrier", "all_give_the_reaction_energy_one_sign": true}, "paths": {"HSE06": {"distance_along_it_angstrom": [0.0, 1.25, 2.61, 3.8, 5.11, 6.4, 7.57], "uncorrected_energy_eV": [0.0, 0.02, 0.2, 0.55, 1.25, -0.43, -1.0], "lengths_angstrom": {"Si131–Si154": [2.45, 2.45, 2.46, 2.62, 3.32, 3.61, 3.5], "Si131–H260": [3.41, 3.09, 2.86, 2.57, 2.04, 1.45, 1.46], "Si154–O258": [3.13, 2.43, 2.07, 1.9, 1.75, 1.63, 1.63], "O258–H260": [0.97, 0.97, 0.98, 0.98, 1.02, 1.91, 2.31]}}, "r²SCAN": {"distance_along_it_angstrom": [0.0, 1.29, 2.63, 3.68, 5.02, 6.27, 7.52], "uncorrected_energy_eV": [0.0, 0.06, 0.27, 0.55, 1.33, -0.32, -0.97], "lengths_angstrom": {"Si131–Si154": [2.44, 2.46, 2.46, 2.59, 3.27, 3.57, 3.48], "Si131–H260": [3.4, 3.08, 2.87, 2.62, 2.02, 1.45, 1.46], "Si154–O258": [3.16, 2.45, 2.09, 1.93, 1.76, 1.63, 1.63], "O258–H260": [0.97, 0.97, 0.98, 0.98, 1.02, 1.9, 2.32]}}}, "hydrogen's_vibrations_in_r²SCAN": {"moving_atoms_with_all_others_held": ["H260"], "harmonic_modes_per_cm": {"start": [625, 1167, 3536], "top": [685, 817, 2542], "end": [610, 929, 2295]}, "note": "The top's unstable mode needs atoms that are held here, so it isn't among these, and the top's zero-point term keeps a mode too many.", "zero_point_energy_to_add_eV": {"barrier": {"H": -0.08, "D": -0.056}, "reverse_barrier": {"H": 0.013, "D": 0.009}, "reaction_energy": {"H": -0.093, "D": -0.066}}}, "rates": {"about": "Estimates as (kT/h) exp(−barrier/kT), with any zero-point term above, and with no entropy or tunnelling. They are for atoms that already lie as at that end, so the supply of a reactant isn't in them. A barrier under 0.15 eV has none, nor has a path with no top between its ends, or an end that is held or that lies over a dip. The isotope ratio is from the harmonic partition functions of the modes above. An error of 0.1 eV is a factor of 18 at 125 °C, and of 6 at 400 °C.", "forward at 125 °C": {"log10_per_second": {"HSE06": -1.8, "HISS": -2.7, "r²SCAN": -2.8, "r²SCAN+rVV10": -3.2, "RPBE": -2.4}, "spread_in_decades": 1.4, "rate_over_that_with_D_for_every_moving_H": 1.9}, "forward at 400 °C": {"log10_per_second": {"HSE06": 4.5, "HISS": 3.9, "r²SCAN": 3.9, "r²SCAN+rVV10": 3.6, "RPBE": 4.1}, "spread_in_decades": 0.9, "rate_over_that_with_D_for_every_moving_H": 1.4}, "reverse at 125 °C": {"log10_per_second": {"HSE06": -15.6, "HISS": -18.6, "r²SCAN": -16.4, "r²SCAN+rVV10": -15.9, "RPBE": -13.8}, "spread_in_decades": 4.8, "rate_over_that_with_D_for_every_moving_H": 0.9}, "reverse at 400 °C": {"log10_per_second": {"HSE06": -3.7, "HISS": -5.5, "r²SCAN": -4.2, "r²SCAN+rVV10": -3.9, "RPBE": -2.7}, "spread_in_decades": 2.8, "rate_over_that_with_D_for_every_moving_H": 0.9}}, "electrons_in_HSE06": {"gap of Si, eV": 1.13, "start": {"iao_charges": {"O258": -0.76, "H259": 0.38, "H260": 0.38, "Si154": 1.47, "Si131": 0.44}}, "top": {"iao_charges": {"O258": -0.66, "H259": 0.42, "H260": 0.36, "Si154": 1.82, "Si131": 0.11}, "localised orbitals over the valence edge of Si": [{"eV": 0.24, "spin": "both", "filling": 1.0, "largest_shares": {"Si131": 0.3, "Si128": 0.11, "H260": 0.07, "Si114": 0.05}}]}, "end": {"iao_charges": {"O258": -0.85, "H259": 0.41, "H260": -0.15, "Si154": 1.84, "Si131": 0.69}}}, "ends_in_HSE06": {"start": [{"atom": "O258", "bonds_angstrom": {"H259": 0.963, "H260": 0.965}, "bond_angles_degrees": [106.5]}, {"atom": "H259", "bonds_angstrom": {"O258": 0.963}}, {"atom": "H260", "bonds_angstrom": {"O258": 0.965}}, {"atom": "Si154", "bonds_angstrom": {"O189": 1.616, "O235": 1.621, "O201": 1.624, "Si131": 2.447}, "bond_angles_degrees": [104.1, 104.2, 107.9, 108.2, 113.0, 118.5]}, {"atom": "Si131", "bonds_angstrom": {"O221": 1.66, "Si128": 2.334, "Si154": 2.447, "Si123": 2.477}, "bond_angles_degrees": [98.0, 104.6, 106.6, 109.1, 118.4, 119.2]}], "end": [{"atom": "O258", "bonds_angstrom": {"H259": 0.961, "Si154": 1.63}, "bond_angles_degrees": [116.4]}, {"atom": "H259", "bonds_angstrom": {"O258": 0.961}}, {"atom": "H260", "bonds_angstrom": {"Si131": 1.465}}, {"atom": "Si154", "bonds_angstrom": {"O189": 1.612, "O235": 1.613, "O201": 1.616, "O258": 1.63}, "bond_angles_degrees": [105.6, 107.5, 109.1, 109.7, 112.1, 112.6]}, {"atom": "Si131", "bonds_angstrom": {"H260": 1.465, "O221": 1.649, "Si128": 2.309, "Si123": 2.35}, "bond_angles_degrees": [95.1, 107.4, 108.8, 113.2, 115.3, 116.5]}]}, "near_atoms_in_HSE06_angstrom": {"start": {"H260": [-1.57, 1.22, -0.47], "O258": [-2.21, 1.04, 0.23], "H259": [-1.92, 1.56, 0.99], "Si131": [0.82, -1.19, -0.75], "Si154": [-0.51, -1.36, 1.3], "O238": [-0.59, 1.58, -1.94], "O221": [2.28, -0.54, -0.32], "Si128": [0.07, 0.16, -2.49], "O189": [-2.09, -1.55, 1.01], "O201": [0.04, -2.7, 2.03], "O235": [-0.34, -0.2, 2.42], "O207": [-1.05, 2.29, 2.47], "O226": [-1.37, 3.73, -0.94], "Si5": [-1.22, 3.04, -2.39], "O183": [-3.7, -0.84, -0.97], "Si122": [3.7, 0.14, -0.75], "Si161": [-3.58, -1.0, 0.64], "O202": [0.99, 3.54, 1.49], "Si163": [-0.65, 1.03, 3.4], "Si123": [1.21, -3.26, -2.06], "Si7": [0.38, -4.22, 1.65], "Si170": [-0.41, 3.75, 2.27], "Si114": [2.01, 0.68, -3.75], "O190": [-0.54, -4.67, 0.38], "O247": [-4.2, 0.15, 1.62], "O198": [0.66, 1.44, 4.22], "O219": [1.95, -4.34, 1.28], "Si153": [-2.38, 4.45, 0.07], "O225": [-1.58, 4.53, 1.46], "H132": [1.61, -4.4, -1.2], "Si157": [-2.12, -4.73, -0.06], "O215": [-3.83, 3.75, 0.08], "Si113": [3.08, -2.99, -3.5]}, "top, those over 0.1 Å from the start": {"H260": [0.0, 0.0, 0.0], "O258": [-0.07, 0.23, 0.99], "H259": [-0.4, 1.13, 1.26], "Si131": [0.95, -1.49, -1.01], "Si154": [-0.75, -1.15, 1.82], "O238": [-0.5, 1.37, -1.93], "O221": [2.44, -0.78, -0.59], "Si128": [0.19, 0.0, -2.62], "O189": [-2.18, -1.4, 1.18], "O201": [0.07, -2.48, 2.1], "O235": [-0.9, -0.35, 3.21], "O207": [-0.95, 2.2, 2.49], "O226": [-1.44, 3.37, -0.81], "Si5": [-1.19, 2.81, -2.31], "O183": [-3.62, -0.93, -0.93], "Si122": [3.76, 0.08, -0.87], "Si161": [-3.7, -1.11, 0.67], "Si163": [-0.82, 1.17, 3.74], "Si123": [1.31, -3.44, -2.26], "Si7": [0.39, -4.03, 1.66], "Si114": [2.06, 0.67, -3.85], "O190": [-0.5, -4.47, 0.38], "O247": [-4.32, 0.15, 1.49], "O198": [0.6, 1.54, 4.35], "O219": [1.96, -4.18, 1.35], "O225": [-1.63, 4.44, 1.5], "H132": [1.66, -4.6, -1.39], "Si157": [-2.01, -4.77, -0.16], "O215": [-3.87, 3.9, 0.06], "Si113": [3.19, -3.04, -3.58]}, "end, those over 0.1 Å from the start": {"H260": [0.16, -2.07, -0.17], "O258": [0.21, -0.05, 0.96], "H259": [0.0, 0.88, 1.05], "Si131": [1.06, -1.48, -1.16], "Si154": [-0.71, -1.08, 1.83], "O238": [-0.52, 1.44, -1.93], "O221": [2.45, -0.84, -0.56], "Si128": [0.14, 0.08, -2.59], "O189": [-2.13, -1.36, 1.12], "O201": [0.03, -2.49, 2.1], "O235": [-1.0, -0.33, 3.22], "O226": [-1.44, 3.45, -0.82], "Si5": [-1.21, 2.87, -2.31], "Si122": [3.77, 0.07, -0.85], "Si161": [-3.65, -1.08, 0.67], "Si163": [-0.85, 1.19, 3.73], "Si123": [1.4, -3.48, -2.34], "Si7": [0.37, -4.02, 1.69], "O190": [-0.5, -4.49, 0.4], "O247": [-4.29, 0.17, 1.49], "O198": [0.6, 1.51, 4.33], "O219": [1.95, -4.17, 1.36], "H132": [1.74, -4.58, -1.39], "Si157": [-2.02, -4.75, -0.13], "O215": [-3.87, 3.88, 0.09], "Si113": [3.26, -3.06, -3.65]}}, "other_routes_in_r²SCAN": ["It came to the given one's energies again."], "run_times": ["r²SCAN relaxation in our DFT code (257 atoms): 65 s on 16 vCPUs (AMD EPYC).", "r²SCAN single point with a search for lower states in our DFT code, 5 runs (256 to 259 atoms): 113 to 299 s each on 16 vCPUs (AMD EPYC, AMD EPYC 9755, Intel Xeon).", "sketches of the reaction's routes from a model of springs: 6 s on 2 vCPUs (AMD EPYC).", "searches for saddles and their ends with a learned potential, and not DFT (259 atoms): 241 s on one shared H100.", "r²SCAN single point in our DFT code, 4 runs (259 atoms): 56 to 101 s each on 16 vCPUs (AMD EPYC 9755, Intel Xeon 6975P-C).", "r²SCAN relaxation of a reaction's end in our DFT code, 9 runs (256 to 259 atoms): 117 to 566 s each on 16 vCPUs (AMD EPYC, Intel Xeon).", "r²SCAN elastic band in our DFT code, 2 runs (259 atoms): 1,220 to 1,224 s each on 16 vCPUs (Intel Xeon).", "HSE06 relaxation in our DFT code (257 atoms): 22 s on one H200.", "HSE06 single point with a search for lower states in our DFT code (257 atoms): 37 s on one H200.", "HSE06 relaxation of a reaction's end in our DFT code, 3 runs (256 to 259 atoms): 375 to 879 s each on 16 vCPUs (AMD EPYC, Intel Xeon).", "HSE06 elastic band in our DFT code (259 atoms): 2,316 s on 32 vCPUs (AMD EPYC).", "HSE06 single point with a search for lower states in our DFT code, 3 runs (259 atoms): 670 to 1,107 s each on 32 vCPUs (AMD EPYC, Intel Xeon).", "HSE06 single point with a search for lower states in our DFT code (256 atoms): 33 s on one H100.", "HISS single point with a search for lower states in our DFT code, 3 runs (259 atoms): 965 to 1,186 s each on 32 vCPUs (AMD EPYC 9755, Intel Xeon).", "HISS single point with a search for lower states in our DFT code (257 atoms): 46 s on one H200.", "HISS single point with a search for lower states in our DFT code (256 atoms): 49 s on one H100.", "RPBE single point with a search for lower states in our DFT code, 5 runs (256 to 259 atoms): 91 to 170 s each on 16 vCPUs (AMD EPYC, Intel Xeon).", "r²SCAN+rVV10 single point with a search for lower states in our DFT code, 5 runs (256 to 259 atoms): 157 to 219 s each on 16 vCPUs (AMD EPYC, Intel Xeon).", "r²SCAN displacements of hydrogen in our DFT code, 3 runs (259 atoms): 227 to 342 s each on 16 vCPUs (AMD EPYC, AMD EPYC 9755, Intel Xeon)."]}